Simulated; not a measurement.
{"formula": "Sc2O3", "space_group": "Pnma", "property": "large polarons", "method": {"name": "r²SCAN, by Fröhlich's model and Feynman's solution of it, from the band masses, the Born charges and the vibrations at Γ", "program": "dft", "known_error": "In our tests on six simple semiconductors and halides, the electrons' coupling lay within 20% of the value that follows from measurements in five (listed by Devreese, arXiv:cond-mat/0004497) and was half of it in CuCl (whose measured phonon we took from memory), and holes, edges of d or f bands and compounds of Pb, Bi or Po weren't tested."}, "notes": ["Masses are in electron masses, at the polar phonons' energy from each band edge, and α is the Fröhlich coupling. The model leaves out short-range forces, which can trap a carrier whatever its α.", "Here k is in the reciprocal vectors of the cell that is given.", "The remaining notes are on the crystal's structure and ground state.", "The gap in r²SCAN is typically 20 to 30% too narrow, by our tests."], "caution": "The crystal's structure or ground state is in some doubt; see the notes after the results.", "structure": {"cell": {"a": 5.613, "b": 3.049, "c": 12.067}, "sites": [["Sc", "4c", 0.1781, 0.25, 0.1984], ["Sc", "4c", 0.2605, 0.25, 0.951], ["O", "4c", 0.026, 0.25, 0.3948], ["O", "4c", 0.1353, 0.25, 0.7797], ["O", "4c", 0.3647, 0.25, 0.5646]], "relaxed_in": "r²SCAN", "starting_structure": "a calculated one from the Materials Cloud three-dimensional crystals database, as copied in the data set Massive Atomic Diversity"}, "values": {"electron_frohlich_coupling": 2.04, "electron_polaron_binding_meV": 158, "electron_polaron_mass_m_e": 1.3, "hole_frohlich_coupling": null, "hole_polaron_binding_meV": null, "hole_polaron_mass_m_e": null, "mean_longitudinal_polar_phonon_meV": 75}, "ground_state": {"method": "r²SCAN", "program": "dft", "energy_above_hull_meV_per_atom": 151, "magnetic_order": "none"}, "notes_on_the_results": {"notes": ["ε∞ is 5.15 and ε₀ is 30.4, and 1/ε∞ − 1/ε₀, as a mean over directions, is 0.161. The longitudinal polar modes that screen most lie between 73 and 89 meV.", "Electrons, at Γ: the conductivity mass is 0.88, and α uses ⟨√m⟩² = 0.86. Summed over the polar modes, α is 2.04, and with a mean phonon of 75 meV the length √(ħ/2mω) is 7.6 Å. The polaron is bound by 158 meV, and its mass is 1.3.", "Holes, at Γ: the conductivity mass is 0.46, and α uses ⟨√m⟩² = 2.0. Summed over the polar modes, α is 3.12, and with a mean phonon of 75 meV the length √(ħ/2mω) is 5.0 Å. That is only a few atomic spacings, so the model's values are rough, and the carrier may well trap itself and hop. The polaron is bound by 245 meV, and its mass is 0.99. With the band's anisotropy, the coupling adds to the polaron's mass, to first order, as α = 3.57 would in a round band. By direction and band, the masses run from about 0.62 to 8.8 or more, so one mass stands for them only roughly. The conductivity mass and the polaron's mass are unsure, since they depend on how the band is interpolated and averaged between the calculated directions. The band is no ellipsoid, and by a rough estimate its warping could change the polaron's mass by over a fifth. None of these numbers for the holes counts as a value, since their band is so far from a parabola that the conductivity mass may be far too light, and since in r²SCAN another valley at a point near k = (0.41, 0, 0.01), or a flat stretch of the band, lies within 0.05 eV of their edge, and the model leaves that out. By another interpolation of the bands, summed over the whole zone with any other valleys, the conductivity mass is about 1.6 instead.", "Each band within 0.12 eV of an edge is calculated out to 0.4 Å⁻¹ from it, and interpolated smoothly between the calculated directions. The conductivity mass is from the carriers' mean squared speed in those bands, by Boltzmann's weights. Their kT is set to two fifths of the phonons' energy, so that a parabolic band's current would be carried at that energy.", "For the coupling and the range of masses, a band is taken as a parabola in each direction, which understates α and the polaron's mass where it flattens further out. Where it doesn't reach the phonons' energy, the parabola is fitted where it comes nearest to that, and is rough. In the coupling, a split-off band counts by its Boltzmann factor at 300 K, or is left out if it's over 0.04 eV away and flat in some direction. A polaron's mass is the conductivity mass times the factor that Feynman's whole solution gives for the ellipsoid that best fits its band.", "The remaining notes are on the crystal's structure and ground state.", "The crystal lies 151 meV per atom above another structure of this formula, a measured one (COD 4501808) in space group Ia-3."]}, "run_times": {"this_property": ["r²SCAN DFPT Γ-point phonons, permittivity and Born charges with their ground state (20 atoms, 80 k-points, further k-points of its own for the field's response): 54 s on 16 vCPUs (AMD EPYC).", "r²SCAN single point with band energies (20 atoms, 40 k-points, bands at 56 k-points): 7 s on 16 vCPUs (AMD EPYC).", "r²SCAN single point with band energies, 2 runs (20 atoms, 40 k-points, bands at 17 k-points): 24 to 36 s each on 4 vCPUs (Intel Xeon).", "Together these used 20 vCPU-minutes."]}}